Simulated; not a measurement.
{"formula": "Mn2IrGa", "space_group": "P4/mmm", "property": "relaxed structure and formation energy", "method": {"name": "r²SCAN", "program": "dft", "known_error": "On magnetic metals in our tests, it missed measured formation enthalpies by 0.08 eV per atom and volumes by 2% on average. Its competing phases and elements may have used any of our builds. Put on one zero, their energies agreed within 0.13 meV per atom in nine of ten, but about one magnetic run in fifty ended in another state."}, "notes": ["A learned potential took the relaxation's first steps, and DFT finished it. No distortion of lower symmetry was looked for, except any that an order of spins or orbitals brings, so the crystal may be unstable against one.", "The values with spin–orbit coupling rest on a further run, with no atom moved and the spins started along c. All the others leave it out.", "The hull is built from a list of measured and predicted phases of these elements, in the same method. Most of those were relaxed by a learned potential and then loosely by DFT, which in a few left the potential's cell as it was.", "In our tests the cohesive energies of 22 transition metals missed by 0.4 eV per atom on average, and a compound carries its elements' errors in proportion.", "The states at the Fermi level are averaged over about 0.1 eV.", "The formation energy is relative to antiferromagnetic δ-Mn (lower in r²SCAN than its usual form), fcc Ir and α-Ga.", "Our list of phases has no other structure of this formula, so none was compared.", "r²SCAN can give a metal moments that are too large, or that the real one lacks, and can choose the wrong order.", "r²SCAN's large moments on Mn made several metals' volumes over 5% too large in our tests."], "values": {"formation_energy_eV_per_atom": -0.423, "energy_above_hull_meV_per_atom": 0, "cohesive_energy_eV_per_atom": 4.53, "band_gap_eV": 0.0, "states_at_fermi_level_per_eV_per_atom": 0.5, "unenhanced_sommerfeld_coefficient_mJ_per_K2_per_mol_of_atoms": 1.18, "density_g_per_cm3": 11.03, "volume_Å3_per_atom": 14.0, "magnetic_order": "antiferromagnetic", "kind_of_order_is_decided_in_this_method": true, "net_moment_μB_per_formula_unit": 0.0, "formation_energy_with_spin_orbit_eV_per_atom": -0.415, "band_gap_with_spin_orbit_eV": 0.0, "states_at_fermi_level_with_spin_orbit_per_eV_per_atom": 0.5, "dimensions_of_bonding": 3, "is_polar": false, "nearest_neighbours_Å": {"Ir–Ga": 2.66, "Mn–Mn": 2.66}, "neighbours": {"Mn": "4 Mn at 2.66 Å, 4 Ir at 2.73 Å and 4 Ga at 2.73 Å [cuboctahedron]", "Ir": "4 Ga at 2.66 Å and 8 Mn at 2.73 Å [cuboctahedron]", "Ga": "4 Ir at 2.66 Å and 8 Mn at 2.73 Å [cuboctahedron]"}, "shortest_distances_of_other_pairs_Å": {"Ir–Ir": 3.76, "Ga–Ga": 3.76}, "lowest_mixture_of_other_formulas": [{"formula": "Mn3Ir", "space_group": "Pm-3m", "share_of_atoms": 0.556, "formation_energy_eV_per_atom": -0.363, "structure_is_by_analogy": true}, {"formula": "MnIr2Ga4", "space_group": "R-3m", "share_of_atoms": 0.389, "formation_energy_eV_per_atom": -0.496, "structure_is_by_analogy": true}, {"formula": "MnGa", "space_group": "P4/mmm", "share_of_atoms": 0.056, "formation_energy_eV_per_atom": -0.236, "structure_is_from": "the Materials Project"}], "energy_above_that_mixture_meV_per_atom": -15}, "structure": {"cell": {"a": 3.759, "c": 3.963}, "sites": [["Mn", "2e", 0, 0.5, 0.5], ["Ir", "1a", 0, 0, 0], ["Ga", "1c", 0.5, 0.5, 0]], "relaxed_in": "r²SCAN", "before_relaxation": {"source": "a calculated one from the Alexandria database", "space_group": "P4/mmm", "cell": {"a": 3.717, "c": 3.891}, "sites": [["Mn", "2e", 0, 0.5, 0.5], ["Ir", "1a", 0, 0, 0], ["Ga", "1c", 0.5, 0.5, 0]]}}, "run_times": {"relaxation_and_ground_state": ["The learned potential PET-OMat, first guess at the structure, which DFT may not use (4 atoms): 8 s on 4 vCPUs (AMD EPYC).", "r²SCAN single point, 22 runs (spin-polarised): from 6 s (4 atoms, 144 k-points) to 28 s (8 atoms, 784 k-points) on 4 vCPUs (Intel Xeon), summing to 4.5 min.", "r²SCAN relaxation, 2 runs (4 atoms, spin-polarised): 15 s (640 k-points, 5 steps) and 20 s (686 k-points, 8 steps) on 4 vCPUs (Intel Xeon).", "r²SCAN relaxation, 6 runs (spin-polarised): from 6 s (8 atoms, 384 k-points, 6 steps) to 35 s (16 atoms, 160 k-points, 11 steps) on 16 vCPUs, summing to 97 s.", "r²SCAN single point with band energies (8 atoms, 784 k-points, bands at 205 k-points, spin-polarised): 25 s on 16 vCPUs (Intel Xeon).", "r²SCAN single point with density of states (8 atoms, 216 k-points, 1,728-point k-mesh for the density of states, spin-polarised): 14 s on 16 vCPUs (Intel Xeon).", "r²SCAN+SOC single point with density of states (8 atoms, 216 k-points, 1,728-point k-mesh for the density of states): 17 s on 16 vCPUs (AMD EPYC).", "Together these used 62 vCPU-minutes."]}}